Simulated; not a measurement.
{"formula": "CaMg2", "space_group": "Fd-3m", "property": "electric field gradients and quadrupole couplings", "method": {"name": "r²SCAN", "program": "dft", "known_error": "In our tests on 74 crystals, 83 quadrupole couplings of various elements lay typically 10% from the measured ones, and within 25% four times in five, though small ones can be far off."}, "notes": ["The gradients are for atoms at rest. Vzz is the tensor's principal value of largest size. A coupling is the size of eQVzz/h, for the isotope's tabulated quadrupole moment Q (Stone, IAEA, INDC(NDS)-0833, 2021)."], "caution": "Some of these results are doubtful; see the notes after them.", "values": {"sites": {"Ca": {"Vzz_1e21_V_per_m2": 0.0}, "Mg": {"Vzz_1e21_V_per_m2": -0.18, "asymmetry": 0.0, "Vzz_axis": "along ⟨111⟩", "isotope": "25Mg", "quadrupole_coupling_size_MHz": 0.847, "highest_NQR_line_MHz": 0.254}}}, "structure": {"origin_choice": 2, "cell": {"a": 8.791}, "sites": [["Ca", "8a", 0.125, 0.125, 0.125], ["Mg", "16d", 0.5, 0.5, 0.5]], "relaxed_in": "r²SCAN", "starting_structure": "a calculated one from the Materials Project"}, "ground_state": {"method": "r²SCAN", "program": "dft", "energy_above_hull_meV_per_atom": 0, "magnetic_order": "none"}, "notes_on_the_results": {"notes": ["At Mg, a coarser mesh of k-points changes the gradient by 22%.", "Among the atoms of Mg, Vzz lies along 4 different directions."]}, "run_times": {"this_property": ["r²SCAN single point with electric field gradients, 2 runs (6 atoms): 5 s (10×10×10 k-mesh) and 8 s (13×13×13 k-mesh) on 4 vCPUs (AMD EPYC)."]}}